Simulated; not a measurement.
{"formula": "Ac2TeS2", "space_group": "P-3m1", "property": "spin–orbit splittings at the band edges", "method": {"name": "r²SCAN with spin–orbit coupling", "program": "dft", "known_error": "In our tests on 11 semiconductors with no atom heavier than tellurium, r²SCAN's split-off energies were typically 5% under the measured ones (in Carrier and Wei, arXiv:cond-mat/0403409), while its gaps are usually too narrow, and its spin splittings have had only one test against measurement (Sakano et al., arXiv:1205.3005)."}, "notes": ["The bands, and so the gap, were made self-consistent with spin–orbit coupling, with no atom moved.", "The crystal has an inversion, which with time reversal keeps every level twofold, so no band's spins are split.", "The remaining notes are on the crystal's structure and ground state.", "The gap in r²SCAN+rVV10 is typically 20 to 30% too narrow, by our tests."], "caution": "Some of these results are doubtful; see the notes after them.", "structure": {"cell": {"a": 4.884, "c": 8.012}, "sites": [["Ac", "2d", "1/3", "2/3", 0.2645], ["Te", "1a", 0, 0, 0], ["S", "2d", "1/3", "2/3", 0.6368]], "relaxed_in": "r²SCAN+rVV10", "starting_structure": "a guess, made by putting other elements into another crystal's structure, and relaxing or resizing it with learned potentials"}, "values": {"r²SCAN_gap_without_the_coupling_eV": 2.65, "r²SCAN_gap_with_the_coupling_eV": 2.56, "valence_top_at": "Γ", "conduction_bottom_at": "K", "valence_spin_splitting_meV": 0, "valence_spin_splitting_coefficient_α_eV_Å": 0, "conduction_spin_splitting_meV": 0, "conduction_spin_splitting_coefficient_α_eV_Å": 0}, "ground_state": {"method": "r²SCAN+rVV10", "program": "dft", "energy_above_hull_meV_per_atom": 0, "magnetic_order": "none"}, "notes_on_the_results": {"notes": ["Without the coupling, the valence edge at Γ has three levels within 322 meV. With it, the second pair of levels there lies 190 meV lower than the first, and the third 779 meV lower. The closest fit to one threefold level has a split-off energy of 640 meV. That doesn't count as a value, since levels so far apart may be unrelated, and fit by chance.", "Without the coupling, the conduction edge isn't a threefold level that lies clear of the other bands, so it gets no split-off energy."]}, "run_times": {"this_property": ["r²SCAN single point, 2 runs (5 atoms): 5 s (75 k-points) and 14 s (288 k-points) on 4 vCPUs (Intel Xeon).", "r²SCAN single point with band energies, 2 runs (5 atoms, 75 k-points): 10 s (bands at 20 k-points) and 15 s (bands at 69 k-points) on 4 vCPUs (Intel Xeon).", "r²SCAN+SOC single point with band energies (5 atoms, 75 k-points, with a search for the band edges over many further k-points): 69 s on 16 vCPUs (Intel Xeon).", "Together these used 21 vCPU-minutes."]}}